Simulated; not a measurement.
{"series": "Core levels after adsorption of iPrOH on α-Al₂O₃(0001)", "what_changes": "how the surface is ended", "about": "These values are gathered from the members' own records, and the series may have further members that aren't given here. A pair of members is compared in the methods that have both. The methods disagree on it if two put it in opposite orders, each by more than any stated margin, and it's otherwise too close to tell if one is within that margin. Signs are counted likewise. A percentage is null where the mean size is within the margin. Agreement between methods doesn't show that they're right.", "quantities": [{"quantity": "O 1s binding energy from the clean face's vacuum level, in eV", "methods_and_checks": ["Plane-wave PAW DFT in VASP 6.6.1, as the difference of total energies with and without a core hole, corrected on a surface for the hole's periodic images. Each functional takes the same structure, which r²SCAN+rVV10 in our DFT code relaxed, mostly from a learned potential's proposal. Each element's binding energies are tied to one measured line, so the functionals' agreement on their size shows little, and it's their changes between members that test them. The runs have a frozen core, and on our test molecules r²SCAN's 2p shifts of Al, Si, P and S were on average 6 to 7% larger than all-electron PySCF's, by up to 0.6 eV, and some metals' were off by as large a share or more. A small shift whose initial- and final-state parts nearly cancel can be off by a larger one. A member with unlike atoms of an element gives the sort that its note names. Unless the quantity names an element, that atom can be of another element from one member to the next, as the one that binds comes first. Outside metals each face has its own zero, its vacuum level, so a change of binding energy between faces includes that of their potentials, and spectra wouldn't show it as it stands. Members can differ in their site and coverage, and their own records have the known errors."], "members": [{"member": "bare α-Al₂O₃(0001)", "note": "1s of O in iPrOH, bonded to H and C, and to Al of the surface", "r²SCAN": 539.79, "HSE06": 539.79, "PBEsol": 539.78}, {"member": "hydroxylated α-Al₂O₃(0001), with 15.3 bridging OH per nm²", "note": "1s of O in iPrOH (which has no bond to the surface), bonded to H and C", "r²SCAN": 536.54, "HSE06": 536.52, "PBEsol": 536.59}], "agreement": {"margin": 0.1, "all methods": {"on_each_member's_sign": {"agree": 2, "disagree": 0}, "on_each_pair's_order": {"agree": 1, "disagree": 0}}, "HSE06 against r²SCAN": {"on_each_member's_sign": {"agree": 2, "disagree": 0}, "on_each_pair's_order": {"agree": 1, "disagree": 0}, "mean_difference": -0.01, "mean_absolute_difference_as_percent_of_the_mean_size": 0.0, "mean_absolute_difference_in_changes_between_members_as_percent_of_their_mean_size": 0.6}, "PBEsol against r²SCAN": {"on_each_member's_sign": {"agree": 2, "disagree": 0}, "on_each_pair's_order": {"agree": 1, "disagree": 0}, "mean_difference": 0.02, "mean_absolute_difference_as_percent_of_the_mean_size": 0.0, "mean_absolute_difference_in_changes_between_members_as_percent_of_their_mean_size": 1.8}}}, {"quantity": "shift from free iPrOH's O bonded to H and C, in eV", "methods_and_checks": ["Plane-wave PAW DFT in VASP 6.6.1, as the difference of total energies with and without a core hole, corrected on a surface for the hole's periodic images. Each functional takes the same structure, which r²SCAN+rVV10 in our DFT code relaxed, mostly from a learned potential's proposal. Each element's binding energies are tied to one measured line, so the functionals' agreement on their size shows little, and it's their changes between members that test them. The runs have a frozen core, and on our test molecules r²SCAN's 2p shifts of Al, Si, P and S were on average 6 to 7% larger than all-electron PySCF's, by up to 0.6 eV, and some metals' were off by as large a share or more. A small shift whose initial- and final-state parts nearly cancel can be off by a larger one. A member with unlike atoms of an element gives the sort that its note names. Unless the quantity names an element, that atom can be of another element from one member to the next, as the one that binds comes first. Outside metals each face has its own zero, its vacuum level, so a change of binding energy between faces includes that of their potentials, and spectra wouldn't show it as it stands. Members can differ in their site and coverage, and their own records have the known errors."], "members": [{"member": "bare α-Al₂O₃(0001)", "note": "1s of O in iPrOH, bonded to H and C, and to Al of the surface; counted from free iPrOH's O bonded to H and C", "r²SCAN": 1.29, "HSE06": 1.29, "PBEsol": 1.22}, {"member": "hydroxylated α-Al₂O₃(0001), with 15.3 bridging OH per nm²", "note": "1s of O in iPrOH (which has no bond to the surface), bonded to H and C; counted from free iPrOH's O bonded to H and C", "r²SCAN": -1.95, "HSE06": -1.97, "PBEsol": -1.97}], "agreement": {"margin": 0.1, "all methods": {"on_each_member's_sign": {"agree": 2, "disagree": 0}, "on_each_pair's_order": {"agree": 1, "disagree": 0}}, "HSE06 against r²SCAN": {"on_each_member's_sign": {"agree": 2, "disagree": 0}, "on_each_pair's_order": {"agree": 1, "disagree": 0}, "mean_difference": -0.01, "mean_absolute_difference_as_percent_of_the_mean_size": 0.6, "mean_absolute_difference_in_changes_between_members_as_percent_of_their_mean_size": 0.6}, "PBEsol against r²SCAN": {"on_each_member's_sign": {"agree": 2, "disagree": 0}, "on_each_pair's_order": {"agree": 1, "disagree": 0}, "mean_difference": -0.045, "mean_absolute_difference_as_percent_of_the_mean_size": 2.8, "mean_absolute_difference_in_changes_between_members_as_percent_of_their_mean_size": 1.5}}}, {"quantity": "C 1s binding energy from the clean face's vacuum level, in eV", "methods_and_checks": ["Plane-wave PAW DFT in VASP 6.6.1, as the difference of total energies with and without a core hole, corrected on a surface for the hole's periodic images. Each functional takes the same structure, which r²SCAN+rVV10 in our DFT code relaxed, mostly from a learned potential's proposal. Each element's binding energies are tied to one measured line, so the functionals' agreement on their size shows little, and it's their changes between members that test them. The runs have a frozen core, and on our test molecules r²SCAN's 2p shifts of Al, Si, P and S were on average 6 to 7% larger than all-electron PySCF's, by up to 0.6 eV, and some metals' were off by as large a share or more. A small shift whose initial- and final-state parts nearly cancel can be off by a larger one. A member with unlike atoms of an element gives the sort that its note names. Unless the quantity names an element, that atom can be of another element from one member to the next, as the one that binds comes first. Outside metals each face has its own zero, its vacuum level, so a change of binding energy between faces includes that of their potentials, and spectra wouldn't show it as it stands. Members can differ in their site and coverage, and their own records have the known errors."], "members": [{"member": "bare α-Al₂O₃(0001)", "note": "1s of C in iPrOH, bonded to H, O and 2 C", "r²SCAN": 292.78, "HSE06": 292.88, "PBEsol": 292.75}, {"member": "hydroxylated α-Al₂O₃(0001), with 15.3 bridging OH per nm²", "note": "1s of C in iPrOH (which has no bond to the surface), bonded to H, O and 2 C", "r²SCAN": 291.17, "HSE06": 291.22, "PBEsol": 291.2}], "agreement": {"margin": 0.1, "all methods": {"on_each_member's_sign": {"agree": 2, "disagree": 0}, "on_each_pair's_order": {"agree": 1, "disagree": 0}}, "HSE06 against r²SCAN": {"on_each_member's_sign": {"agree": 2, "disagree": 0}, "on_each_pair's_order": {"agree": 1, "disagree": 0}, "mean_difference": 0.075, "mean_absolute_difference_as_percent_of_the_mean_size": 0.0, "mean_absolute_difference_in_changes_between_members_as_percent_of_their_mean_size": 3.1}, "PBEsol against r²SCAN": {"on_each_member's_sign": {"agree": 2, "disagree": 0}, "on_each_pair's_order": {"agree": 1, "disagree": 0}, "mean_difference": 0.0, "mean_absolute_difference_as_percent_of_the_mean_size": 0.0, "mean_absolute_difference_in_changes_between_members_as_percent_of_their_mean_size": 3.7}}}, {"quantity": "shift from free iPrOH's C bonded to H, O and 2 C, in eV", "methods_and_checks": ["Plane-wave PAW DFT in VASP 6.6.1, as the difference of total energies with and without a core hole, corrected on a surface for the hole's periodic images. Each functional takes the same structure, which r²SCAN+rVV10 in our DFT code relaxed, mostly from a learned potential's proposal. Each element's binding energies are tied to one measured line, so the functionals' agreement on their size shows little, and it's their changes between members that test them. The runs have a frozen core, and on our test molecules r²SCAN's 2p shifts of Al, Si, P and S were on average 6 to 7% larger than all-electron PySCF's, by up to 0.6 eV, and some metals' were off by as large a share or more. A small shift whose initial- and final-state parts nearly cancel can be off by a larger one. A member with unlike atoms of an element gives the sort that its note names. Unless the quantity names an element, that atom can be of another element from one member to the next, as the one that binds comes first. Outside metals each face has its own zero, its vacuum level, so a change of binding energy between faces includes that of their potentials, and spectra wouldn't show it as it stands. Members can differ in their site and coverage, and their own records have the known errors."], "members": [{"member": "bare α-Al₂O₃(0001)", "note": "1s of C in iPrOH, bonded to H, O and 2 C; counted from free iPrOH's C bonded to H, O and 2 C", "r²SCAN": 0.53, "HSE06": 0.57, "PBEsol": 0.45}, {"member": "hydroxylated α-Al₂O₃(0001), with 15.3 bridging OH per nm²", "note": "1s of C in iPrOH (which has no bond to the surface), bonded to H, O and 2 C; counted from free iPrOH's C bonded to H, O and 2 C", "r²SCAN": -1.08, "HSE06": -1.08, "PBEsol": -1.11}], "agreement": {"margin": 0.1, "all methods": {"on_each_member's_sign": {"agree": 2, "disagree": 0}, "on_each_pair's_order": {"agree": 1, "disagree": 0}}, "HSE06 against r²SCAN": {"on_each_member's_sign": {"agree": 2, "disagree": 0}, "on_each_pair's_order": {"agree": 1, "disagree": 0}, "mean_difference": 0.02, "mean_absolute_difference_as_percent_of_the_mean_size": 2.5, "mean_absolute_difference_in_changes_between_members_as_percent_of_their_mean_size": 2.5}, "PBEsol against r²SCAN": {"on_each_member's_sign": {"agree": 2, "disagree": 0}, "on_each_pair's_order": {"agree": 1, "disagree": 0}, "mean_difference": -0.055, "mean_absolute_difference_as_percent_of_the_mean_size": 6.8, "mean_absolute_difference_in_changes_between_members_as_percent_of_their_mean_size": 3.1}}}, {"quantity": "shift from free iPrOH's C bonded to 3 H and C, in eV", "methods_and_checks": ["Plane-wave PAW DFT in VASP 6.6.1, as the difference of total energies with and without a core hole, corrected on a surface for the hole's periodic images. Each functional takes the same structure, which r²SCAN+rVV10 in our DFT code relaxed, mostly from a learned potential's proposal. Each element's binding energies are tied to one measured line, so the functionals' agreement on their size shows little, and it's their changes between members that test them. The runs have a frozen core, and on our test molecules r²SCAN's 2p shifts of Al, Si, P and S were on average 6 to 7% larger than all-electron PySCF's, by up to 0.6 eV, and some metals' were off by as large a share or more. A small shift whose initial- and final-state parts nearly cancel can be off by a larger one. A member with unlike atoms of an element gives the sort that its note names. Unless the quantity names an element, that atom can be of another element from one member to the next, as the one that binds comes first. Outside metals each face has its own zero, its vacuum level, so a change of binding energy between faces includes that of their potentials, and spectra wouldn't show it as it stands. Members can differ in their site and coverage, and their own records have the known errors."], "members": [{"member": "bare α-Al₂O₃(0001)", "note": "1s of C in iPrOH, bonded to 3 H and C; counted from free iPrOH's C bonded to 3 H and C (the mean of 2 such atoms, at 290.64 eV in r²SCAN, which lie from 290.56 to 290.73)", "r²SCAN": -0.22, "HSE06": -0.22, "PBEsol": -0.27}, {"member": "hydroxylated α-Al₂O₃(0001), with 15.3 bridging OH per nm²", "note": "1s of C in iPrOH (which has no bond to the surface), bonded to 3 H and C; counted from free iPrOH's C bonded to 3 H and C (the mean of 2 such atoms, at 290.64 eV in r²SCAN, which lie from 290.56 to 290.73)", "r²SCAN": -1.04, "HSE06": -1.03, "PBEsol": -1.09}], "agreement": {"margin": 0.1, "all methods": {"on_each_member's_sign": {"agree": 2, "disagree": 0}, "on_each_pair's_order": {"agree": 1, "disagree": 0}}, "HSE06 against r²SCAN": {"on_each_member's_sign": {"agree": 2, "disagree": 0}, "on_each_pair's_order": {"agree": 1, "disagree": 0}, "mean_difference": 0.005, "mean_absolute_difference_as_percent_of_the_mean_size": 0.8, "mean_absolute_difference_in_changes_between_members_as_percent_of_their_mean_size": 1.2}, "PBEsol against r²SCAN": {"on_each_member's_sign": {"agree": 2, "disagree": 0}, "on_each_pair's_order": {"agree": 1, "disagree": 0}, "mean_difference": -0.05, "mean_absolute_difference_as_percent_of_the_mean_size": 7.9, "mean_absolute_difference_in_changes_between_members_as_percent_of_their_mean_size": 0.0}}}]}